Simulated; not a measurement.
{"formula": "CrPt6Cu", "space_group": "Fm-3m", "property": "magnetic ground state among collinear orders", "method": {"name": "r²SCAN", "program": "dft", "known_error": "On metals of V to Ni other than oxides and halides in our tests, it told rightly whether a magnet has a net moment or is an antiferromagnet in 82 of 96, made strong magnets' net moments 14% too large on average, and gave moments to 13 of 22 that have no magnetic order. Its competing phases and elements may have used any of our builds. Put on one zero, their energies agreed within 0.13 meV per atom in nine of ten, but about one magnetic run in fifty ended in another state."}, "notes": ["The moments are spins alone, and a site's is that within a sphere whose radius is about 0.4 of its atom's shortest bond.", "The values with spin–orbit coupling rest on a further run, with no atom moved and the spins started along c. All the others leave it out.", "r²SCAN puts the magnetic metals Cr, Fe and Co too low in energy beside many of their compounds, so one that has been made can seem unstable, most of all where that element is among its competing phases.", "Plain r²SCAN's moments in the antiferromagnetic metals that we tested were about right where the measured ones are large, but 1 to 2 μB too high where those are about 2 μB or less. Plain r²SCAN also gives moments, small or large, to many metals that have no magnetic order."], "caution": "Some of these results are doubtful; see the notes after them.", "values": {"magnetic_order": "antiferromagnetic", "kind_of_order_is_decided_in_this_method": true, "net_moment_μB_per_formula_unit": 0.0, "site_moments_μB": {"Cr": [3.15, -3.15]}, "with_spin_orbit": {"sizes_of_spin_moments_μB": {"Cr": 3.12}}, "without_it_on_the_same_k_points": {"sizes_of_spin_moments_μB": {"Cr": 3.13}}, "list_of_orders": [{"order": "the ground state's order (spins opposed in half of the Cr–Cr pairs at 5.49 Å)", "energy_meV_per_magnetic_atom": -21}, {"order": "parallel spins", "energy_meV_per_magnetic_atom": 0}, {"order": "spins opposed in 2/3 of the Cr–Cr pairs at 5.49 Å", "energy_meV_per_magnetic_atom": 27}]}, "structure": {"cell": {"a": 7.768}, "sites": [["Cr", "4a", 0, 0, 0], ["Pt", "24d", 0, 0.25, 0.25], ["Cu", "4b", 0.5, 0.5, 0.5]], "relaxed_in": "r²SCAN", "starting_structure": "a calculated one, made by putting other elements into a structure from the Materials Project or the Crystallography Open Database and relaxing it with the learned potential PET-OMat"}, "ground_state": {"method": "r²SCAN", "program": "dft", "energy_above_hull_meV_per_atom": 19}, "notes_on_the_results": {"notes": ["By their coarse meshes of k-points, the list's energies can be several meV off.", "The crystal lies 19 meV per atom above another structure of this formula, one from Alexandria in space group P4/mmm.", "Spins are opposed in half of the Cr–Cr pairs at 5.49 Å and in all at 7.77 Å. The spins form alternating (111) layers, 4.5 Å apart.", "This is the lowest state found from three collinear starts. The list's distances and energies, per Cr, are from rougher runs with fewer k-points, on the structure relaxed from parallel spins. With the two compared states relaxed and with the full k-points, this state lies 5.4 meV per Cr below parallel spins."]}}